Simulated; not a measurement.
{"material": "A free film of non-polar orthorhombic (Pbcn) ZrO2 with (100) faces, 5 layers of cations thick, at its crystal's own lattice, bare", "series": ["A free film of ZrO2 with faces that come from the fluorite cube's {100}, 5 layers of cations thick, at its crystal's own lattice, bare. What changes is the phase and its face.", "A free film of non-polar orthorhombic (Pbcn) ZrO2 with (100) faces, at its crystal's own lattice, bare. What changes is the thickness.", "A free film of a compound in the phase non-polar orthorhombic (Pbcn) with (100) faces, 5 layers of cations thick, at its crystal's own lattice, bare. What changes is the compound."], "method": "Plane-wave PAW DFT in VASP 6.6.1, with static nuclei and a 600 eV cutoff, on a neutral periodic film of Zr10O20 with 14 Å of vacuum and a dipole correction. It was cut from the crystal's r²SCAN+rVV10 structure (indexed on a cell of 5.029, 5.615 and 5.183 Å at 90.0°, 90.0° and 90.0°), with a face of 5.183 × 5.615 Å at 90.0°. Energies are on a 2×2 k-mesh that is shifted off Γ. Levels are on a 2×2 one with Γ, which can miss a band's edge, and so are HSE06's energies, as differences from r²SCAN+rVV10's. One-shot HSE06 is HSE06's energy and levels on r²SCAN+rVV10's orbitals, without self-consistency. There is no vibrational energy, substrate or electrode. The learned potential PET-MAD, with an electrostatic term of ours, relaxed 183 arrangements of a face on 1 cut between the layers of cations, with the inside held, and then 34 whole films. It also relaxed 15 starts made from the forms that like films take at another thickness or strain, in a smaller cell or in a like compound. With steps from PET-MAD, r²SCAN+rVV10 relaxed 7 structures, and this is the lowest that keeps the phase. The others ended +0.00, +0.00, +0.00, -1.02, -1.87 and -1.98 eV from it. No larger cell was searched, and no other phase unless this film or a like one fell into it. Every atom was free, with no symmetry. The other functionals' values are single points on that structure and on its crystal's. By our own marks, a film keeps its phase if at most a twentieth of its middle layers' bonds break, as few are new, and as vectors they lie within 0.35 Å of the crystal's on average. A bond that moves by over 1.2 Å counts as broken.", "known_errors": ["r²SCAN+rVV10's bare surface energies, as means over Wulff shapes, against 17 measured on oxides, nearly all by calorimetry on powders: 28% off on average (our mark is 25%), and 7 are too large in size; the changes between them are 79% off (mark 50%), and 37 of 49 go the right way. This missed our marks. The measurements disagree too: monoclinic ZrO2 has 3.45 J/m² by its heat of solution (Radha et al., 2009), and 1.93 by that of adsorbing water (Drazin and Castro, 2015).", "r²SCAN+rVV10's shifts of the outer atoms, against 18 from diffraction on TiO2, Al2O3, MgO and ZnO: 64% off on average (our mark is 40%), and 12 are too large in size; 16 of 18 have the right sign. This missed our marks.", "The crystals' ionisation energies in HSE06, one-shot or self-consistent, against 9 from photoemission on oxides and GaN: 7% off on average (our mark is 10%), and 3 are too large in size; the changes between them are 71% off (mark 50%), and 24 of 27 go the right way. This missed our marks.", "A search with twice the effort, from another seed, found a lower form, by over 0.02 J/m², in 0 of 40 bare films that keep their phase. The largest gain was 0.00 J/m², or 0% of their mean surface energy.", "The records give the forms so found, but a film with no such start may have missed as much.", "In PBEsol, Quantum ESPRESSO's energies for each area differ from VASP's by 1.1% on average, in 82 of our bare films.", "On average over the 319 of our bare ZrO2 films that had both, one-shot HSE06 differs from self-consistent HSE06 by 0.2% in the energy for each area, +0.05 eV (+0.6%) in the ionisation energy and +0.12 eV (+2.4%) in the gap."], "doubts": ["Some of these results are doubtful; see the notes after them."], "thickness_at_the_crystal's_density_nm": 1.26, "r²SCAN+rVV10_phase": "Of the 24 bonds that its middle has as cut, it has broken 0, and it has made 0 new. As vectors they lie 0.20 Å from the crystal's. The coordination there is 5.9. So it keeps its phase. It is only metastable, as another film that was found lies 1.98 eV a cell (198 meV per cation) lower in r²SCAN+rVV10, at the same lattice. Of the 24 bonds that that one's middle has as cut, it has broken 10, and it has made 6 new. As vectors they lie 1.07 Å from the crystal's. The coordination there is 5.9. So it has left its phase, as it was cut. Of the compound's crystals that we calculated, each turned and strained to fit, the nearest to its middle is monoclinic (P2₁/c), with the atoms a root-mean-square 0.50 Å off, and the next is polar orthorhombic (Pca2₁), at 0.54 Å. That is no close fit.", "energies": {"about": "The film's energy over that of its crystal, for the area of its two faces, so it's their mean.", "surface_energy_J_per_m2": {"r²SCAN+rVV10": 2.178, "r²SCAN": 1.982, "PBEsol": 1.799, "LDA": 1.998, "one-shot HSE06": 1.942, "HSE06": 1.933, "spread_as_percent_of_the_main_value": 17}, "the_compound's_usual_phase": "monoclinic (P2₁/c)", "the_film's_energy_over_that_phase's_crystal_meV_per_cation": {"r²SCAN+rVV10": 933.7, "r²SCAN": 846.1, "PBEsol": 813.0, "LDA": 924.1, "one-shot HSE06": 814.2, "HSE06": 814.4}, "its_own_crystal's_part_of_that_meV_per_cation": {"r²SCAN+rVV10": 142.5, "r²SCAN": 125.9, "PBEsol": 159.5, "LDA": 198.1, "one-shot HSE06": 108.6, "HSE06": 112.1}}, "r²SCAN+rVV10_stress": {"about": "The film's stress beyond its crystal's, as the mean of its two faces. It's positive where a face would shrink, and x is along the cell's first axis.", "surface_stress_N_per_m": {"xx": -0.44, "yy": 6.54, "xy": 0.0}}, "levels_eV": {"the_top's_vacuum_over_the_bottom's": {"r²SCAN+rVV10": 0.0, "r²SCAN": 0.0, "PBEsol": 0.0, "LDA": 0.0, "HSE06": 0.0}, "about_the_edges": "Against the vacuum beside each face. The film's own edges are its last filled and first empty levels, wherever in the film they lie. The crystal's edges are those of the bulk, placed by the mean potential at the middle layers' cations, so they leave out surface states and confinement.", "the_film's_own_edges": {"r²SCAN+rVV10": {"top": {"ionisation_energy": 7.33, "electron_affinity": 3.31}, "bottom": {"ionisation_energy": 7.33, "electron_affinity": 3.31}, "gap": 4.02}, "one-shot HSE06": {"top": {"ionisation_energy": 8.06, "electron_affinity": 2.89}, "bottom": {"ionisation_energy": 8.05, "electron_affinity": 2.88}, "gap": 5.17}, "HSE06": {"top": {"ionisation_energy": 8.04, "electron_affinity": 2.99}, "bottom": {"ionisation_energy": 8.04, "electron_affinity": 2.98}, "gap": 5.06}}, "the_crystal's_edges": {"r²SCAN+rVV10": {"top": {"ionisation_energy": 7.89, "electron_affinity": 2.81}, "bottom": {"ionisation_energy": 7.89, "electron_affinity": 2.81}, "gap": 5.08}, "one-shot HSE06": {"top": {"ionisation_energy": 8.65, "electron_affinity": 2.3}, "bottom": {"ionisation_energy": 8.64, "electron_affinity": 2.3}, "gap": 6.34}, "HSE06": {"top": {"ionisation_energy": 8.67, "electron_affinity": 2.42}, "bottom": {"ionisation_energy": 8.67, "electron_affinity": 2.42}, "gap": 6.25}}}, "r²SCAN+rVV10_structure": {"about": "Coordinations are Hoppe's effective ones, with their weighted bond lengths. An anion's charge is Bader's, with its hydrogens'. A face's anions are those down to 1.2 Å under its outer layer of cations.", "space_group_within_0.05_A": "P2/c", "its_cut_leaves_two_like_faces": true, "the_crystal": {"coordination": 5.7, "bond_A": 2.096, "bader_charge_e": 2.69, "anions": ["8 O on 3 cations at 2.11 Å, -1.34 e"]}, "layers_of_cations_from_the_top": {"coordination": [4.7, 6.2, 5.9, 6.2, 4.7], "bond_A": [2.061, 2.141, 2.104, 2.141, 2.061], "bader_charge_e": [2.57, 2.67, 2.69, 2.67, 2.57]}, "spacings_between_them_A": [2.254, 2.588, 2.588, 2.253], "their_changes_from_the_crystal's_percent": [-10.4, 2.9, 2.9, -10.4], "each_face's_anions_and_any_foreign_ones_inside": {"top": ["2 O on 2 cations at 1.98 Å, -1.20 e", "2 O on 3 cations at 2.21 Å, -1.39 e"], "bottom": ["2 O on 2 cations at 1.98 Å, -1.20 e", "2 O on 3 cations at 2.21 Å, -1.39 e"]}, "cell_A": [[5.183, 0.0, 0.0], [0.0, 5.615, 0.0], [0.0, 0.0, 25.8]], "fractional_positions": {"O": "0.9590 0.9378 0.7287; 0.4590 0.0610 0.7286; 0.0154 0.5283 0.6537; 0.5154 0.4702 0.6537; 0.5419 0.9714 0.6349; 0.0419 0.0271 0.6349; 0.9221 0.3923 0.5581; 0.4221 0.6062 0.5581; 0.9148 0.8830 0.5403; 0.4148 0.1155 0.5403; 0.0861 0.1155 0.4597; 0.5861 0.8829 0.4597; 0.0788 0.6062 0.4419; 0.5788 0.3921 0.4419; 0.9587 0.9716 0.3651; 0.4587 0.0268 0.3651; 0.9855 0.4704 0.3462; 0.4855 0.5280 0.3462; 0.5415 0.9377 0.2713; 0.0415 0.0607 0.2713", "Zr": "0.2504 0.8268 0.6877; 0.7505 0.1720 0.6876; 0.7628 0.6945 0.6003; 0.2628 0.3040 0.6003; 0.7504 0.1891 0.5000; 0.2504 0.8093 0.5000; 0.7379 0.6944 0.3997; 0.2379 0.3039 0.3997; 0.2500 0.8266 0.3123; 0.7500 0.1718 0.3123"}}, "notes_on_the_results": {"doubts": ["ZrO2's free Pbcn crystal isn't quite a minimum in r²SCAN+rVV10. ", "Any faces with which it leaves its phase are passed over, so its faces needn't be those that it has at other thicknesses.", "No barrier towards the lower film was calculated, so this one may only rest on a shoulder on the way there."]}, "run_times": ["a crystal's r²SCAN+rVV10 relaxation in VASP, with steps from PET-MAD, 10 runs (12 to 24 atoms): 274 to 1,537 s each on 16 vCPUs (AMD EPYC, Intel Xeon).", "a search of the faces with the learned potential PET-MAD, 2 runs (30 atoms): 139 to 198 s each on 16 vCPUs (AMD EPYC).", "a film's r²SCAN+rVV10 relaxation in VASP, with steps from PET-MAD, 7 runs (30 atoms): 377 to 957 s each on 16 vCPUs (AMD EPYC, Intel Xeon).", "relaxations with the learned potential PET-MAD, 3 runs (30 atoms): 23 to 72 s each on 8 vCPUs (AMD EPYC, Intel Xeon).", "a film's single points in VASP, in r²SCAN+rVV10, r²SCAN, PBEsol and the LDA, with Bader's charges by critic2 (30 atoms): 576 s on 16 vCPUs (AMD EPYC).", "a film's one-shot HSE06 single point in VASP, after one in r²SCAN+rVV10 (30 atoms): 222 s on 16 vCPUs (Intel Xeon).", "a film's HSE06 single point in VASP, after one in r²SCAN+rVV10 (30 atoms): 1,302 s on 16 vCPUs (AMD EPYC).", "a crystal's single points in VASP, in r²SCAN+rVV10, r²SCAN, PBEsol and the LDA, with Bader's charges by critic2 (12 atoms): 203 s on 8 vCPUs (AMD EPYC).", "a crystal's one-shot HSE06 single point in VASP, after one in r²SCAN+rVV10, 3 runs (12 atoms): 144 to 199 s each on 8 vCPUs (AMD EPYC).", "a crystal's HSE06 single point in VASP, after one in r²SCAN+rVV10 (12 atoms): 661 s on 16 vCPUs (AMD EPYC).", "a crystal's single points in VASP, in r²SCAN+rVV10, r²SCAN, PBEsol and the LDA, with Bader's charges by critic2, 2 runs (12 atoms): 179 to 256 s each on 16 vCPUs (AMD EPYC).", "a crystal's HSE06 single point in VASP, after one in r²SCAN+rVV10, 2 runs (12 atoms): 838 to 1,148 s each on 32 vCPUs (AMD EPYC).", "a crystal's r²SCAN+rVV10 relaxation in VASP, with steps from PET-MAD, 2 runs (12 atoms): 330 to 446 s each on 8 vCPUs (Intel Xeon)."]}